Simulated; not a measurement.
{"formula": "RbLi2BN2", "space_group": "I4/mmm", "property": "effective masses", "method": {"name": "r²SCAN without spin–orbit coupling or phonons, as the bare bands' conductivity masses, averaged over each edge's carriers at 300 K", "program": "The DFT code and BoltzTraP2 26.3.1", "known_error": "In our tests against HSE06 with spin–orbit coupling, r²SCAN's mean masses were 8% off for the electrons of 12 semiconductors and 13% off for the holes of nine, which were mostly too light."}, "notes": ["A carrier's mass is the harmonic mean over directions.", "The distance to the next band is the least at one k-point, among the states within 0.1 eV of the edge.", "Coordinates of k are in the reciprocal axes of the conventional cell.", "The remaining notes are on the crystal's structure and ground state.", "The gap in r²SCAN is typically 20 to 30% too narrow, by our tests."], "values": {"electron_mass_mₑ": 0.47, "electron_masses_by_direction_mₑ": {"in the ab plane": 0.37, "along c": 1.0}, "electron_density_of_states_mass_mₑ": 0.51, "effective_density_of_conduction_states_at_300_K_per_cm3": 9.1e+18, "conduction_bottom_at": "Γ", "distance_to_the_next_conduction_band_eV": 0.06, "hole_mass_mₑ": 1.4, "hole_masses_by_direction_mₑ": {"in the ab plane": 3.0, "along c": 0.64}, "hole_density_of_states_mass_mₑ": 3.1, "effective_density_of_valence_states_at_300_K_per_cm3": 1.4e+20, "valence_top_at": "zone-boundary point k = (0, 0, 1)", "distance_to_the_next_valence_band_eV": 0.0}, "structure": {"cell": {"a": 4.06, "c": 9.078}, "sites": [["Rb", "2a", 0, 0, 0], ["Li", "4d", 0, 0.5, 0.25], ["B", "2b", 0, 0, 0.5], ["N", "4e", 0, 0, 0.3521]], "relaxed_in": "r²SCAN", "starting_structure": "a calculated one from the Alexandria database"}, "ground_state": {"method": "r²SCAN", "program": "dft", "energy_above_hull_meV_per_atom": 4, "magnetic_order": "none"}, "notes_on_the_results": {"notes": ["Two bands meet at the valence top, to within 5 meV."]}, "run_times": {"this_property": ["r²SCAN single point with band energies, 6 runs (6 atoms, 128 k-points): from 6 s (bands at 84 k-points) to 14 s (bands at 241 k-points) on 4 vCPUs, summing to 60 s.", "BoltzTraP2, band interpolation and Boltzmann transport (6 atoms, 4 bands, 498 irreducible k-points): 43 s on 4 vCPUs (AMD EPYC).", "Together these used 6.9 vCPU-minutes."]}}